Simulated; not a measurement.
{"formula": "BaGa2Te2S2", "space_group": "Cccm", "property": "electric field gradients and quadrupole couplings", "method": {"name": "r²SCAN+rVV10", "program": "dft", "known_error": "In our tests on 74 crystals, 83 quadrupole couplings of various elements lay typically 10% from the measured ones, and within 25% four times in five, though small ones can be far off."}, "notes": ["The gradients are for atoms at rest. Vzz is the tensor's principal value of largest size. A coupling is the size of eQVzz/h, for the isotope's tabulated quadrupole moment Q (Stone, IAEA, INDC(NDS)-0833, 2021).", "Spin–orbit coupling is left out, which can move the gradients at and beside Te. In our tests it moved some heavy elements' by next to nothing, and Bi's in Bi₂Se₃ by over half.", "The remaining notes are on the crystal's structure and ground state.", "The gap in r²SCAN+rVV10 is typically 20 to 30% too narrow, by our tests."], "caution": "Some of these results are doubtful; see the notes after them.", "values": {"sites": {"Ba": {"Vzz_1e21_V_per_m2": -5.51, "asymmetry": 0.8, "isotope": "137Ba", "quadrupole_coupling_size_MHz": 31.5, "highest_NQR_line_MHz": 17.4}, "Ga": {"Vzz_1e21_V_per_m2": -2.51, "asymmetry": 0.73, "Vzz_axis": "at 28° to its shortest bond (to S)", "isotope": "69Ga", "quadrupole_coupling_size_MHz": 10.4, "highest_NQR_line_MHz": 5.63}, "Te": {"Vzz_1e21_V_per_m2": -34.7, "asymmetry": 0.72}, "S": {"Vzz_1e21_V_per_m2": -9.48, "asymmetry": 0.44, "isotope": "33S", "quadrupole_coupling_size_MHz": 15.9, "highest_NQR_line_MHz": 8.22}}}, "structure": {"cell": {"a": 6.458, "b": 11.699, "c": 11.446}, "sites": [["Ba", "4a", 0, 0, 0.25], ["Ga", "8l", 0.0193, 0.2616, 0], ["Te", "8k", 0.25, 0.25, 0.3288], ["S", "8l", 0.2288, 0.1003, 0]], "relaxed_in": "r²SCAN+rVV10", "starting_structure": "a calculated one, made by putting other elements into a structure from the Materials Project or the Crystallography Open Database and relaxing it with the learned potential PET-OMat"}, "ground_state": {"method": "r²SCAN+rVV10", "program": "dft", "energy_above_hull_meV_per_atom": 49, "magnetic_order": "none"}, "notes_on_the_results": {"notes": ["By Löwdin's projections, Ga's p orbital along the axis of Vzz holds 0.58 electrons, and the two across it 0.59 each on average. These counts move charge from anions to cations, so they compare only between sites with like neighbours, and to about 0.03 electron. In our tests an imbalance of under 0.2 electron followed the gradient poorly.", "Where the asymmetry is near 1, Vzz's sign and axis say little."]}, "run_times": {"this_property": ["r²SCAN+rVV10 single point with electric field gradients (14 atoms, 108 k-points): 12 s on 16 vCPUs (AMD EPYC).", "r²SCAN+rVV10 single point (14 atoms, 108 k-points): 13 s on 16 vCPUs (AMD EPYC).", "Together these used 6.7 vCPU-minutes."]}}